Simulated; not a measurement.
{"series": "H replaced by F (1/9 for each (1×1) cell), on H-ended (111) faces of the class: group IV", "what_changes": "the material, and with it the slab's cell and thickness", "about": "These values are gathered from the members' own records, and the series may have further members that aren't given here. A pair of members is compared in the methods that have both. The methods disagree on it if two put it in opposite orders, each by more than any stated margin, and it's otherwise too close to tell if one is within that margin. Signs are counted likewise. A percentage is null where the mean size is within the margin. Agreement between methods doesn't show that they're right.", "quantities": [{"quantity": "the mean energy of H(surface) + HF(g) → F(surface) + H₂(g), in eV", "methods_and_checks": ["r²SCAN+rVV10, on the lowest structures that a search on learned potentials and DFT's relaxations found. A mean or a change counts from the starting surface. RPBE, rev-vdW-DF2 and HSE06 are single points on the r²SCAN+rVV10 structures and lattice, and of those only rev-vdW-DF2 has dispersion. The cell keeps the untreated lattice, so a modified layer can be strained. Energies have no zero-point, thermal or spin–orbit terms, and none is a barrier. Against measurements, r²SCAN+rVV10 overbound atoms on metals by a mean 12% of their bonds (28% for halogens), where RPBE erred by 5%, and its shifts of levels were off by 38%. Both missed our marks. No binding energy was checked on a semiconductor."], "members": [{"member": "Ge(111), with one H on each top Ge atom, at 0.8 per nm²", "note": "The added atoms lie on the surface, and break none of its back bonds.", "r²SCAN+rVV10": -0.42, "RPBE": -0.34, "rev-vdW-DF2": -0.43, "HSE06": -0.22}, {"member": "Si(111), with one H on each top Si atom, at 0.9 per nm²", "note": "The added atoms lie on the surface, and break none of its back bonds.", "r²SCAN+rVV10": -1.03, "RPBE": -0.85, "rev-vdW-DF2": -0.98, "HSE06": -0.83}], "agreement": {"margin": 0.03, "all methods": {"on_each_member's_sign": {"agree": 2, "disagree": 0}, "on_each_pair's_order": {"agree": 1, "disagree": 0}}, "RPBE against r²SCAN+rVV10": {"on_each_member's_sign": {"agree": 2, "disagree": 0}, "on_each_pair's_order": {"agree": 1, "disagree": 0}, "mean_difference": 0.13, "mean_absolute_difference_as_percent_of_the_mean_size": 17.9, "mean_absolute_difference_in_changes_between_members_as_percent_of_their_mean_size": 16.4}, "rev-vdW-DF2 against r²SCAN+rVV10": {"on_each_member's_sign": {"agree": 2, "disagree": 0}, "on_each_pair's_order": {"agree": 1, "disagree": 0}, "mean_difference": 0.02, "mean_absolute_difference_as_percent_of_the_mean_size": 4.1, "mean_absolute_difference_in_changes_between_members_as_percent_of_their_mean_size": 9.8}, "HSE06 against r²SCAN+rVV10": {"on_each_member's_sign": {"agree": 2, "disagree": 0}, "on_each_pair's_order": {"agree": 1, "disagree": 0}, "mean_difference": 0.2, "mean_absolute_difference_as_percent_of_the_mean_size": 27.6, "mean_absolute_difference_in_changes_between_members_as_percent_of_their_mean_size": 0.0}}}, {"quantity": "the rise of the vacuum level over the slab's inside, in eV", "methods_and_checks": ["r²SCAN+rVV10, on the lowest structures that a search on learned potentials and DFT's relaxations found. A mean or a change counts from the starting surface. RPBE, rev-vdW-DF2 and HSE06 are single points on the r²SCAN+rVV10 structures and lattice, and of those only rev-vdW-DF2 has dispersion. The cell keeps the untreated lattice, so a modified layer can be strained. Energies have no zero-point, thermal or spin–orbit terms, and none is a barrier. Against measurements, r²SCAN+rVV10 overbound atoms on metals by a mean 12% of their bonds (28% for halogens), where RPBE erred by 5%, and its shifts of levels were off by 38%. Both missed our marks. No binding energy was checked on a semiconductor."], "members": [{"member": "Ge(111), with one H on each top Ge atom, at 0.8 per nm²", "r²SCAN+rVV10": 0.31, "RPBE": 0.29, "rev-vdW-DF2": 0.29, "HSE06": 0.32}, {"member": "Si(111), with one H on each top Si atom, at 0.9 per nm²", "r²SCAN+rVV10": 0.2, "RPBE": 0.19, "rev-vdW-DF2": 0.2, "HSE06": 0.22}], "agreement": {"margin": 0.03, "all methods": {"on_each_member's_sign": {"agree": 2, "disagree": 0}, "on_each_pair's_order": {"agree": 1, "disagree": 0}}, "RPBE against r²SCAN+rVV10": {"on_each_member's_sign": {"agree": 2, "disagree": 0}, "on_each_pair's_order": {"agree": 1, "disagree": 0}, "mean_difference": -0.015, "mean_absolute_difference_as_percent_of_the_mean_size": 5.9, "mean_absolute_difference_in_changes_between_members_as_percent_of_their_mean_size": 9.1}, "rev-vdW-DF2 against r²SCAN+rVV10": {"on_each_member's_sign": {"agree": 2, "disagree": 0}, "on_each_pair's_order": {"agree": 1, "disagree": 0}, "mean_difference": -0.01, "mean_absolute_difference_as_percent_of_the_mean_size": 3.9, "mean_absolute_difference_in_changes_between_members_as_percent_of_their_mean_size": 18.2}, "HSE06 against r²SCAN+rVV10": {"on_each_member's_sign": {"agree": 2, "disagree": 0}, "on_each_pair's_order": {"agree": 1, "disagree": 0}, "mean_difference": 0.015, "mean_absolute_difference_as_percent_of_the_mean_size": 5.9, "mean_absolute_difference_in_changes_between_members_as_percent_of_their_mean_size": 9.1}}}]}